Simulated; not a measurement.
{"material": "amorphous La₀.₈Ta₀.₂O₁.₇ on InGaAs₂", "family": "amorphous insulators on silicon, germanium and other cubic channels", "design": {"channel": "InGaAs2", "host": "La", "guest": "Ta", "share": 0.2, "nitrogen": 0}, "what": "one cell of amorphous La₀.₈Ta₀.₂O₁.₇", "formula": "La27Ta7O58", "method": "Quenched from the melt with the learned potential PET-MAD, which also gave the vibrations, and relaxed with its cell in r²SCAN (our DFT code). The gap with vibrations is from one snapshot, so its difference from the gap at rest is noisy. A gap is at Γ. It passes over one filled level for every 20 anions, and up to as many empty ones that are spread over fewer than ten atoms. The optical permittivity is from r²SCAN in VASP.", "check_against_measurements": {"summary": "This method failed its check, against internal photoemission from one group on 12 channels and photoemission from seven groups on silicon. Between channels, a change in the insulator's conduction edge over the channel's valence edge was 0.68 eV off (root mean square), where 0.5 was allowed and predicting no change gives 0.70. A change of insulator was 0.69 eV off for electrons, against 0.64, and 0.87 for holes, against 0.92. Without silica, both were about twice as far off as predicting no change. Against internal photoemission, the conduction edges of insulators other than silica lay 0.5 eV too low on silicon, on average, and 0.5 eV too high on germanium. Barriers for holes were 0.7 eV too high on average, and Al₂O₃'s and HfO₂'s on silicon 0.9 to 2.3 eV too high. Nine of the alloy channels weren't compared, SiGe among them. The channel's gap, which the barrier for electrons subtracts, is unchecked, as are the density, the permittivity and the bonds.", "properties": {}}, "caveats": ["By our own rule, a cell is partly crystallised if its cations' strongest Bragg peak is over half a perfect crystal's. Glassy ones have 0.15 to 0.4 of it, and some lie between.", "The hybrid's gaps of these glasses can miss those of real films by about 2 eV either way. Silica's is 9.9 eV against a measured 8.9 (Afanas'ev and Stesmans, 2000)."], "quench_ps": 14.1, "partly_crystallised": false, "density_g_cm3": 6.562, "optical_permittivity_zz": 4.125, "gap_ev": {"r2scan": 3.855, "hse06": 4.873, "dielectric_dependent_pbe0": 5.555, "dielectric_dependent_pbe0_with_vibrations": 5.202}, "cations": {"La": {"anions_around": 6.926, "median_bond_angstrom": 2.489}, "Ta": {"anions_around": 5.714, "median_bond_angstrom": 1.962}}, "largest_force_left_ev_angstrom": 0.202, "structure_from_learned_potential": {"lattice_angstrom": [[11.418, 0.0, 0.0], [0.0, 11.418, 0.0], [0.0, 0.0, 11.418]], "sites_fractional": [["La", 0.5502, 0.1778, 0.5258], ["O", 0.4152, 0.8181, 0.6529], ["Ta", 0.781, 0.9469, 0.8026], ["La", 0.3015, 0.1689, 0.0265], ["O", 0.1035, 0.1525, 0.9379], ["La", 0.0577, 0.9476, 0.2722], ["Ta", 0.5267, 0.6776, 0.0095], ["La", 0.795, 0.457, 0.0111], ["O", 0.6454, 0.3101, 0.6457], ["La", 0.5432, 0.9592, 0.2331], ["O", 0.4412, 0.535, 0.9489], ["O", 0.9785, 0.1407, 0.2782], ["La", 0.511, 0.3884, 0.7871], ["O", 0.663, 0.741, 0.4729], ["O", 0.6888, 0.6608, 0.0007], ["O", 0.4923, 0.7328, 0.851], ["O", 0.6466, 0.3096, 0.3994], ["La", 0.3151, 0.6618, 0.2679], ["O", 0.6726, 0.3353, 0.8941], ["O", 0.1761, 0.2874, 0.4412], ["La", 0.7789, 0.4163, 0.5205], ["O", 0.9082, 0.0122, 0.702], ["La", 0.0816, 0.378, 0.2584], ["O", 0.0014, 0.9666, 0.0714], ["O", 0.4738, 0.0953, 0.1044], ["Ta", 0.3245, 0.1733, 0.7397], ["Ta", 0.0864, 0.7531, 0.5151], ["O", 0.1997, 0.6381, 0.5684], ["La", 0.0256, 0.1751, 0.5374], ["La", 0.2822, 0.6839, 0.7618], ["O", 0.4076, 0.0608, 0.3763], ["La", 0.5723, 0.6778, 0.65], ["O", 0.5097, 0.6052, 0.1749], ["La", 0.5387, 0.3987, 0.2504], ["O", 0.1979, 0.5248, 0.8702], ["O", 0.1553, 0.7823, 0.8882], ["Ta", 0.2808, 0.1747, 0.3662], ["La", 0.9516, 0.1584, 0.0587], ["O", 0.8226, 0.082, 0.9086], ["La", 0.6335, 0.16, 0.0035], ["O", 0.9647, 0.8669, 0.438], ["O", 0.7412, 0.814, 0.6965], ["O", 0.6517, 0.0333, 0.4001], ["O", 0.7009, 0.3046, 0.1443], ["O", 0.1565, 0.3656, 0.05], ["O", 0.1241, 0.8498, 0.6384], ["O", 0.4201, 0.5421, 0.6717], ["O", 0.183, 0.7955, 0.3802], ["O", 0.1837, 0.0525, 0.4376], ["O", 0.4644, 0.5685, 0.4003], ["La", 0.8821, 0.6632, 0.7365], ["La", 0.8889, 0.6205, 0.3109], ["O", 0.4753, 0.1694, 0.8409], ["La", 0.4803, 0.9444, 0.8116], ["O", 0.2173, 0.1745, 0.2188], ["O", 0.9476, 0.3299, 0.6604], ["O", 0.2068, 0.5133, 0.3373], ["O", 0.401, 0.2951, 0.3831], ["O", 0.9525, 0.5149, 0.1513], ["O", 0.963, 0.7617, 0.1859], ["O", 0.458, 0.7994, 0.3465], ["La", 0.0606, 0.6567, 0.0181], ["O", 0.3011, 0.314, 0.8634], ["O", 0.6859, 0.7796, 0.2385], ["O", 0.6963, 0.5459, 0.3292], ["O", 0.8914, 0.8358, 0.8772], ["O", 0.6588, 0.9288, 0.9195], ["O", 0.2472, 0.5887, 0.092], ["O", 0.3921, 0.3541, 0.0924], ["O", 0.7362, 0.0382, 0.1516], ["O", 0.1629, 0.1814, 0.7004], ["La", 0.3359, 0.9096, 0.4978], ["La", 0.0843, 0.9664, 0.8432], ["O", 0.7298, 0.5512, 0.6797], ["O", 0.6688, 0.0354, 0.6994], ["O", 0.3884, 0.2917, 0.6361], ["La", 0.7787, 0.1825, 0.3067], ["O", 0.3943, 0.0608, 0.6349], ["La", 0.808, 0.859, 0.0761], ["La", 0.7808, 0.9398, 0.5208], ["Ta", 0.5926, 0.681, 0.3365], ["La", 0.3127, 0.4554, 0.5102], ["O", 0.9091, 0.3115, 0.927], ["O", 0.4734, 0.8167, 0.0746], ["O", 0.2919, 0.0332, 0.8481], ["O", 0.9385, 0.5584, 0.8936], ["La", 0.7982, 0.2279, 0.7541], ["O", 0.9208, 0.4101, 0.3768], ["O", 0.8287, 0.1576, 0.512], ["Ta", 0.291, 0.4557, 0.0011], ["La", 0.08, 0.3478, 0.8313], ["O", 0.9567, 0.6496, 0.5323]]}, "structure_after_r2scan": {"lattice_angstrom": [[11.586, 0.113, -0.353], [0.113, 11.178, -0.232], [-0.353, -0.232, 11.634]], "sites_fractional": [["La", 0.566, 0.1795, 0.5294], ["O", 0.4127, 0.8243, 0.7004], ["Ta", 0.7935, 0.9541, 0.7649], ["La", 0.2858, 0.1663, 0.0359], ["O", 0.1021, 0.1229, 0.9358], ["La", 0.0632, 0.967, 0.3052], ["Ta", 0.5167, 0.6749, 0.0231], ["La", 0.818, 0.4822, 0.0026], ["O", 0.6518, 0.3301, 0.6519], ["La", 0.5517, 0.9725, 0.2352], ["O", 0.4207, 0.5391, 0.9456], ["O", 0.984, 0.169, 0.2151], ["La", 0.5169, 0.4049, 0.7982], ["O", 0.5751, 0.7723, 0.509], ["O", 0.6413, 0.6275, 0.9383], ["O", 0.4067, 0.773, 0.9398], ["O", 0.6636, 0.3086, 0.4123], ["La", 0.2904, 0.6706, 0.2738], ["O", 0.6782, 0.3511, 0.9069], ["O", 0.1877, 0.3046, 0.4392], ["La", 0.7887, 0.4372, 0.5302], ["O", 0.9233, 0.0527, 0.7214], ["La", 0.0657, 0.3612, 0.2586], ["O", 0.0209, 0.9078, 0.1132], ["O", 0.4663, 0.0683, 0.0701], ["Ta", 0.3344, 0.1847, 0.745], ["Ta", 0.0875, 0.7019, 0.4837], ["O", 0.1959, 0.62, 0.5932], ["La", 0.0342, 0.2046, 0.5388], ["La", 0.2965, 0.6692, 0.7844], ["O", 0.4222, 0.0606, 0.3942], ["La", 0.6097, 0.7012, 0.6985], ["O", 0.516, 0.6179, 0.1783], ["La", 0.5382, 0.4051, 0.2713], ["O", 0.1948, 0.5115, 0.8706], ["O", 0.1334, 0.7782, 0.8482], ["Ta", 0.293, 0.1758, 0.3833], ["La", 0.9452, 0.1011, 0.0308], ["O", 0.7651, 0.0706, 0.8994], ["La", 0.6224, 0.1863, 0.015], ["O", 0.9696, 0.7938, 0.3689], ["O", 0.7975, 0.8206, 0.6527], ["O", 0.6705, 0.0518, 0.3937], ["O", 0.6749, 0.3103, 0.1657], ["O", 0.1585, 0.3618, 0.0569], ["O", 0.0596, 0.8182, 0.6056], ["O", 0.4497, 0.5607, 0.6787], ["O", 0.2033, 0.8067, 0.4064], ["O", 0.2004, 0.0645, 0.4574], ["O", 0.4369, 0.5787, 0.3897], ["La", 0.9397, 0.6736, 0.7188], ["La", 0.8569, 0.6354, 0.2898], ["O", 0.4902, 0.183, 0.8361], ["La", 0.475, 0.9523, 0.8575], ["O", 0.233, 0.156, 0.2349], ["O", 0.9357, 0.3319, 0.6716], ["O", 0.1448, 0.5745, 0.3613], ["O", 0.4114, 0.3013, 0.3994], ["O", 0.9142, 0.4671, 0.1884], ["O", 0.8624, 0.6901, 0.0992], ["O", 0.4429, 0.8116, 0.3147], ["La", 0.0537, 0.7147, 0.009], ["O", 0.3002, 0.3053, 0.8818], ["O", 0.6903, 0.7936, 0.3093], ["O", 0.6778, 0.5625, 0.3711], ["O", 0.9074, 0.8637, 0.8679], ["O", 0.6637, 0.8657, 0.8326], ["O", 0.2322, 0.6013, 0.0917], ["O", 0.3917, 0.3637, 0.1057], ["O", 0.7319, 0.0396, 0.1411], ["O", 0.1692, 0.1874, 0.7027], ["La", 0.3661, 0.9014, 0.5159], ["La", 0.1063, 0.9712, 0.7825], ["O", 0.7637, 0.5768, 0.6835], ["O", 0.7002, 0.0498, 0.6554], ["O", 0.3808, 0.3132, 0.6519], ["La", 0.7953, 0.1925, 0.3011], ["O", 0.4021, 0.0699, 0.6401], ["La", 0.7687, 0.8551, 0.0307], ["La", 0.7978, 0.9141, 0.4733], ["Ta", 0.569, 0.6982, 0.3629], ["La", 0.3246, 0.4673, 0.5221], ["O", 0.9125, 0.297, 0.9408], ["O", 0.5827, 0.8254, 0.0785], ["O", 0.2967, 0.0473, 0.8472], ["O", 0.9531, 0.5691, 0.8926], ["La", 0.7905, 0.2403, 0.7694], ["O", 0.9258, 0.3282, 0.4127], ["O", 0.9266, 0.0542, 0.426], ["Ta", 0.2826, 0.4583, 0.0088], ["La", 0.0754, 0.3373, 0.8464], ["O", 0.9499, 0.6102, 0.5072]]}, "run_times": ["r²SCAN and HSE06 on the channel's crystal in our DFT code (8 atoms): 279 s on 16 vCPUs (AMD EPYC).", "melt, quench and vibrations of the glass with PET-MAD, 6 runs (92 atoms): 777 to 932 s each on 4 vCPUs (Intel Xeon).", "r²SCAN relaxation of the glass in our DFT code, 6 runs (92 atoms): 192 to 1,017 s each on 16 vCPUs (AMD EPYC, Intel Xeon).", "levels of the glass in our DFT code, once with HSE06 and twice with dielectric-dependent PBE0, 6 runs (92 atoms): 218 to 322 s each on 16 vCPUs (AMD EPYC).", "melt and quench of the insulator on the channel with PET-MAD, 10 runs (224 atoms): 436 to 1,439 s each on 16 vCPUs (AMD EPYC, Intel Xeon).", "r²SCAN relaxation of the stack in our DFT code, 10 runs (224 atoms): 288 to 660 s each on 16 vCPUs (AMD EPYC, Intel Xeon)."]}